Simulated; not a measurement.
{"formula": "CaAg2Zn10", "space_group": "Fmmm", "property": "Bader charges", "method": {"name": "r²SCAN, with Bader's analysis of the density", "program": "our DFT code", "known_error": "In our tests on over 100 crystals, our DFT code's and VASP's mean charges of an element differed by 0.01 e in the median, and by about 0.3 e at most, in perchlorates, where our DFT code's match a calculation with all the electrons."}, "notes": ["Sites are numbered by element in the order of the structure's list, and are given only where an element's atoms differ by 0.05 e or more.", "A Bader charge is not an oxidation state: in a salt it's usually smaller, and in an alloy it also counts how the atoms share the space.", "Our own script averages the atoms' charges, and gives any maximum of the density on a bond between two like atoms of a non-metal or metalloid to those atoms.", "Electrons between the atoms, as in an electride, count as an atom's unless the density has a maximum there."], "structure": {"cell": {"a": 5.347, "b": 12.555, "c": 12.553}, "sites": [["Ca", "4a", 0, 0, 0], ["Ag", "8e", 0.25, 0.25, 0], ["Zn", "8d", 0.25, 0, 0.25], ["Zn", "16m", 0, 0.1074, 0.3874], ["Zn", "16m", 0, 0.1759, 0.1804]], "relaxed_in": "r²SCAN", "starting_structure": "a calculated one from the Alexandria database"}, "values": {"mean_charges_e": {"Ca": 1.39, "Ag": -0.44, "Zn": -0.05}, "charges_of_unlike_sites_e": {"Zn1": -0.17, "Zn2": -0.05, "Zn3": 0.01}, "mean_basin_volumes_Å3": {"Ca": 14.0, "Ag": 18.7, "Zn": 15.9}}, "ground_state": {"method": "r²SCAN", "program": "our DFT code", "energy_above_hull_meV_per_atom": 72, "magnetic_order": "none"}, "run_times": {"this_property": ["Our DFT code, r²SCAN single point with Bader charges (13 atoms, 500 k-points): 19 s on 16 vCPUs (Intel Xeon)."]}}